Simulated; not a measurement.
{"formula": "BaCa2V2O8", "space_group": "R-3", "property": "surface energy and band edges", "of": {"face": "(0 1 -1 5)", "termination": "O, with O at 0.24 Å and O at 0.52 Å beneath it as cut"}, "method": {"name": "r²SCAN on a slab, with HSE06 for the band edges that are marked so", "program": "dft", "known_error": "In our tests on ten faces, ionisation energies were on average 0.4 eV off in HSE06 and 0.8 in r²SCAN, and up to 1.1 and 1.7 too low (MgO), and seven faces' affinities 0.3 and 0.4 eV off on average, and up to 0.9 and 1.2; the surface energy is untested."}, "notes": ["The band edges are the crystal's own, and leave out the face's states in the gap.", "The cut breaks 13.8 Ca–O (2.37 to 2.53 Å) and 6.9 Ba–O (2.72 to 3.21 Å) bonds per nm², for the two new faces together.", "The slab is bare and stoichiometric. A learned potential (PET-OMat) chose its cut and starting positions, from which r²SCAN relaxed it, with its middle held. A reconstruction may have been missed.", "The remaining notes are on the crystal's structure and ground state.", "In our tests on thirteen oxides of pentavalent V, the gap in r²SCAN was from 13% narrower than the measured one to 30% wider, and more often wider."], "structure": {"cell": {"a": 5.562, "c": 19.838}, "sites": [["Ba", "3a", 0, 0, 0], ["Ca", "6c", 0, 0, 0.199], ["V", "6c", 0, 0, 0.4115], ["O", "6c", 0, 0, 0.3264], ["O", "18f", 0.0096, 0.4191, 0.2269]], "relaxed_in": "r²SCAN", "starting_structure": "a calculated one from the Open Quantum Materials Database", "slab": {"atoms": 78, "thickness_A": 18.4, "surface_cell": {"a": 5.56, "b": 10.77, "gamma": 75.0}}}, "values": {"surface_energy_J_per_m2": 0.63, "ionisation_energy_eV": 7.48, "electron_affinity_eV": 3.33, "ionisation_energy_hse06_eV": 8.22, "electron_affinity_hse06_eV": 2.83, "gap_at_face_eV": 3.75, "filled_surface_states_above_valence_top_eV": 0.4, "tensile_surface_stress_averaged_over_directions_N_per_m": 0.6, "outer_atoms_move_out_from_slab_middle_A": {"O": -0.3}}, "ground_state": {"method": "r²SCAN", "program": "dft", "energy_above_hull_meV_per_atom": 0, "magnetic_order": "none"}, "run_times": {"this_property": ["The learned potential PET-OMat, first guess at the structure, which DFT may not use (13 atoms): 11 s on 4 vCPUs (AMD EPYC).", "The learned potential PET-OMat, screening and relaxations of candidate slabs, 3 runs (at most 128 atoms): from 60 s (1 face) to 12 min (16 faces) on 16 vCPUs, summing to 14 min.", "r²SCAN relaxation in a fixed cell, 6 runs (cell with vacuum): from 6 s (26 atoms, 9 k-points, 5 steps) to 35 s (65 atoms, 9 k-points, 7 steps) on 16 vCPUs (AMD EPYC), summing to 2.2 min.", "r²SCAN single point, 6 runs: from 8 s (13 atoms, 4×4×4 k-mesh) to 21 s (39 atoms, 16 k-points, cell with vacuum) on 4 vCPUs (AMD EPYC), summing to 75 s.", "r²SCAN single point, 6 runs (cell with vacuum): from 11 s (39 atoms, 6 k-points) to 36 s (78 atoms, 8 k-points) on 16 vCPUs (AMD EPYC), summing to 2.2 min.", "r²SCAN single point with band energies, 3 runs (cell with vacuum): from 18 s (39 atoms, 16 k-points, bands at 14 k-points) to 58 s (78 atoms, 8 k-points, bands at 22 k-points) on 16 vCPUs (AMD EPYC), summing to 2.0 min.", "r²SCAN single point with band energies, 2 runs (13 atoms, bands at 1 k-point): 5 s (32 k-points) and 6 s (50 k-points) on 4 vCPUs (AMD EPYC).", "HSE06 single point with band energies (13 atoms, 32 k-points, bands at 4 k-points): 14 s on 16 vCPUs (AMD EPYC).", "HSE06 single point, 3 runs (cell with vacuum): from 17 s (26 atoms, 9 k-points) to 93 s (52 atoms, 6 k-points) on 16 vCPUs (AMD EPYC), summing to 2.7 min.", "Together these used 6.4 vCPU-hours.", "These runs were for 3 cuts of its faces together."]}}